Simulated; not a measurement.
{"formula": "KNa(O2)2", "space_group": "P2/c", "property": "relaxed structure and formation energy", "method": {"name": "r²SCAN", "program": "dft", "known_error": "On oxides and halides in our tests, it missed measured formation enthalpies by 0.07 eV per atom and volumes by 1% on average. Its competing phases and elements may have used any of our builds. Put on one zero, their energies agreed within 0.13 meV per atom in nine of ten, but about one magnetic run in fifty ended in another state."}, "notes": ["The hull is built from a list of measured and predicted phases of these elements, in the same method. Most of those were relaxed by a learned potential and then loosely by DFT, which in a few left the potential's cell as it was.", "A label such as O1 counts that element's sites, in the structure's order.", "The formation energy is relative to bcc K, bcc Na and O₂ molecules.", "Its gap is called direct or indirect in the zone of the magnetic cell, which is twice as large as the crystal's primitive cell and folds its bands.", "Where the moments lie on non-metals, the gap in r²SCAN can be far narrower than a hybrid functional's.", "r²SCAN can choose the wrong magnetic order, or give one to a crystal that really has none."], "caution": "Some of these results are doubtful; see the notes after them.", "values": {"formation_energy_eV_per_atom": -0.881, "energy_above_hull_meV_per_atom": 20, "cohesive_energy_eV_per_atom": 3.1, "band_gap_eV": 0.76, "gap_is_direct": true, "least_direct_gap_eV": 0.76, "density_g_per_cm3": 2.27, "volume_Å3_per_atom": 15.4, "magnetic_order": "antiferromagnetic", "kind_of_order_is_decided_in_this_method": false, "net_moment_μB_per_formula_unit": 0.0, "dimensions_of_bonding": 3, "is_polar": false, "nearest_neighbours_Å": {"O–O": 1.33, "Na–O": 2.44, "K–O": 2.68}, "neighbours": {"K": "8 O (2 at 2.68, 2 at 2.71 and 4 at 2.72 Å) [2 more O at 3.56 Å]", "Na": "8 O (4 at 2.44, 2 at 2.50 and 2 at 2.53 Å)", "O1": "1 O at 1.33 Å, 2 Na at 2.44 and 2.53 Å and 2 K at 2.68 and 2.71 Å", "O2": "1 O at 1.33 Å, 2 Na at 2.44 and 2.50 Å and 2 K at 2.72 Å"}, "shortest_distances_of_other_pairs_Å": {"K–Na": 3.88, "K–K": 3.94, "Na–Na": 3.94}, "lowest_mixture_of_other_formulas": [{"formula": "NaO2", "space_group": "Pnnm", "share_of_atoms": 0.5, "formation_energy_eV_per_atom": -0.856, "structure_is_from": "the Materials Project"}, {"formula": "KO2", "space_group": "Immm", "share_of_atoms": 0.5, "formation_energy_eV_per_atom": -0.945, "structure_is_by_analogy": true}], "energy_above_that_mixture_meV_per_atom": 20}, "structure": {"cell": {"a": 7.001, "b": 3.937, "c": 7.51, "beta": 116.81}, "sites": [["K", "2e", 0, 0.1611, 0.25], ["Na", "2f", 0.5, 0.6515, 0.25], ["O", "4g", 0.2712, 0.1652, 0.0868], ["O", "4g", 0.2875, 0.3397, 0.942]], "relaxed_in": "r²SCAN", "before_relaxation": {"source": "a calculated one from the Alexandria database", "space_group": "C2/m", "cell": {"a": 7.732, "b": 3.7, "c": 7.27, "beta": 119.05}, "sites": [["K", "2a", 0, 0, 0], ["Na", "2c", 0, 0, 0.5], ["O", "4i", 0.3962, 0, 0.231], ["O", "4i", 0.4023, 0, 0.6658]]}}, "notes_on_the_results": {"notes": ["A learned potential took the first steps in at least one of the crystal's relaxations, and DFT finished the one that gave this structure. No distortion of lower symmetry was looked for, except any that an order of spins or orbitals brings, so the crystal may be unstable against one.", "The crystal's relaxation began in space group C2/m with 6 atoms in the primitive cell, and didn't keep that symmetry.", "Through its 8 O, Na shares edges with 4 Na. That count leaves out K.", "Another structure of this formula, one from Alexandria in space group C2/m, lies 10 meV per atom above the crystal.", "The magnetic order is undecided, since the orders that were compared may have ended in different structures or states."]}, "run_times": {"relaxation_and_ground_state": ["The learned potential PET-MAD, first guess at the structure, which DFT may not use (6 atoms): 11 s on 4 vCPUs (AMD EPYC).", "r²SCAN single point, 28 runs: from 8 s (6 atoms, 108 k-points, spin-polarised) to 32 s (12 atoms, 96 k-points, spin-polarised, light settings) on 4 vCPUs (Intel Xeon), summing to 8.2 min.", "r²SCAN single point, 17 runs (spin-polarised): from 3 s (12 atoms, 120 k-points, light settings) to 2.1 min (24 atoms, 320 k-points) on 16 vCPUs, summing to 7.8 min.", "r²SCAN relaxation, 14 runs (spin-polarised): from 4 s (6 atoms, 500 k-points, 2 steps) to 90 s (24 atoms, 60 k-points, 14 steps) on 16 vCPUs, summing to 6.1 min.", "r²SCAN single point, 2 runs (6 atoms, 240 k-points, spin-polarised, light settings): 28 to 32 s each on 4 vCPUs (Intel Xeon).", "r²SCAN single point, 16 runs (24 atoms, spin-polarised): from 13 s (48 k-points, light settings) to 3.8 min (320 k-points) on 4 vCPUs (Intel Xeon), summing to 12 min.", "r²SCAN relaxation, 2 runs (24 atoms, 48 k-points, spin-polarised): 29 s (2 steps) and 2.6 min (7 steps) on 4 vCPUs (Intel Xeon).", "r²SCAN single point with band energies, 2 runs (24 atoms, 320 k-points, spin-polarised): 41 s (bands at 49 k-points) and 2.2 min (bands at 127 k-points) on 16 vCPUs (Intel Xeon).", "Together these used 6.1 vCPU-hours."]}}